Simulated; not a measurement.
{"formula": "ThSe2", "space_group": "Pnma", "property": "relaxed structure and formation energy", "method": {"name": "r²SCAN+rVV10", "program": "our DFT code", "known_error": "On compounds with a large volume per atom in our tests, it missed measured formation enthalpies by 0.06 eV per atom and volumes by 1.7% on average. Its competing phases and elements may have used one too. Put on one zero, their energies agreed within 0.13 meV per atom in nine of ten, but about one magnetic run in fifty ended in another state."}, "notes": ["The values with spin–orbit coupling rest on a further run, with no atom moved. All the others leave it out. In our tests on ThN and ThTe, the coupling raised the formation energy by 0.01 eV per atom in our DFT code, but by 0.06 and 0.03 in VASP.", "The hull is built from a list of measured and predicted phases of these elements, in the same method. Most of those were relaxed by a learned potential and then loosely by DFT, which in a few left the potential's cell as it was.", "In our tests the cohesive energies of Th to Cm missed by up to 1 eV per atom.", "A label such as Se1 counts that element's sites, in the structure's order.", "The formation energy is relative to fcc Th and trigonal Se.", "Thorium has no stable isotope, so this crystal is radioactive.", "With spin–orbit coupling a gap in r²SCAN+rVV10 is usually too narrow, so it needn't be nearer the real one than the gap without."], "caution": "Some of these results are doubtful; see the notes after them.", "values": {"formation_energy_eV_per_atom": -2.036, "energy_above_hull_meV_per_atom": 0, "cohesive_energy_eV_per_atom": 5.96, "band_gap_eV": 0.92, "gap_is_direct": true, "least_direct_gap_eV": 0.92, "density_g_per_cm3": 8.48, "volume_Å3_per_atom": 25.45, "magnetic_order": "none", "formation_energy_with_spin_orbit_eV_per_atom": -2.032, "band_gap_with_spin_orbit_eV": 0.76, "least_direct_gap_with_spin_orbit_eV": 0.76, "dimensions_of_bonding": 3, "is_polar": false, "nearest_neighbours_Å": {"Th–Se": 2.93}, "neighbours": {"Th": "9 Se at 2.93 to 3.39 Å", "Se1": "5 Th (3 at 3.10 and 2 at 3.39 Å)", "Se2": "4 Th (3 at 2.93 and 1 at 2.99 Å)"}, "lowest_mixture_of_other_formulas": [{"formula": "Th11Se20", "space_group": "P4", "share_of_atoms": 0.689, "formation_energy_eV_per_atom": -2.011, "structure_is_by_analogy": true}, {"formula": "Th2Se5", "space_group": "Pbcn", "share_of_atoms": 0.311, "formation_energy_eV_per_atom": -1.8, "structure_is_from": "the Materials Project"}], "energy_above_that_mixture_meV_per_atom": -91}, "measured": ["Measured at an unlisted temperature: a = 7.610 Å, b = 4.420 Å and c = 9.064 Å (Wyckoff, Crystal Structures, volume 1, 1963; COD 9009201). The relaxed volume is 0.2% larger. In the measured cell, the relaxed fractional coordinates put every atom within 0.16 Å of its measured place.", "Measured: density 8.5 g/cm³ (orthorhombic, 298 K).", "Measured: density 8.5 g/cm³.", "Measured: volume 25.41 Å³/atom (diffraction)."], "structure": {"cell": {"a": 7.599, "b": 4.428, "c": 9.077}, "sites": [["Th", "4c", 0.2518, 0.25, 0.1213], ["Se", "4c", 0.0289, 0.25, 0.8357], ["Se", "4c", 0.1405, 0.25, 0.4298]], "relaxed_in": "r²SCAN+rVV10", "before_relaxation": {"source": "a measured one from the Crystallography Open Database", "space_group": "Pnma", "cell": {"a": 7.61, "b": 4.42, "c": 9.064}, "sites": [["Th", "4c", 0.25, 0.25, 0.125], ["Se", "4c", 0.03, 0.25, 0.82], ["Se", "4c", 0.12, 0.25, 0.43]]}}, "notes_on_the_results": {"notes": ["DFT reaches this structure both by itself and after a learned potential has taken the relaxation's first steps. No distortion of lower symmetry was looked for, except any that an order of spins or orbitals brings, so the crystal may be unstable against one.", "Through its 9 Se, Th shares faces with 4 Th, edges with 8 Th, and corners with 4 Th.", "Another structure of this formula, one built by analogy with a form of USe₂, in space group P4/n, lies 5 meV per atom above the crystal, which counts as a tie, and its volume is about 6% larger.", "The relaxed crystal is itself among the listed phases, one from the Materials Project, and the Materials Project or the COD lists a sample in its space group.", "No moments survive from a start with parallel spins.", "The band gap is direct, at Γ.", "At its size, the gap in r²SCAN+rVV10 is typically 20 to 40% too narrow, by our tests, and can be under half the real one."]}, "run_times": {"relaxation_and_ground_state": ["Our DFT code, r²SCAN+rVV10 single point, 4 runs (12 atoms): from 14 s (54 k-points) to 20 s (120 k-points) on 4 vCPUs (AMD EPYC), summing to 71 s.", "Our DFT code, r²SCAN+rVV10 single point, 2 runs (12 atoms, 192 k-points): 10 s each on 16 vCPUs (AMD EPYC).", "Our DFT code, r²SCAN+rVV10 relaxation, 2 runs (12 atoms): 9 s (45 k-points, 4 steps) and 12 s (60 k-points, 5 steps) on 16 vCPUs (AMD EPYC).", "Our DFT code, r²SCAN+rVV10 single point with band energies (12 atoms, 72 k-points, bands at 102 k-points): 14 s on 16 vCPUs (AMD EPYC).", "Our DFT code, r²SCAN+rVV10 single point with band energies (12 atoms, 72 k-points, bands at 4 k-points): 16 s on 4 vCPUs (AMD EPYC).", "Our DFT code, r²SCAN+rVV10+SOC single point with band energies, 2 runs (12 atoms, 54 k-points): 17 s (bands at 12 k-points) and 22 s (with a search for the band edges over many further k-points) on 16 vCPUs (AMD EPYC).", "Together these used 31 vCPU-minutes."]}}